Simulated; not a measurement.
{"formula": "Yb3Rh3Ga8", "space_group": "Immm", "property": "electric field gradients and quadrupole couplings", "method": {"name": "r²SCAN", "program": "dft", "known_error": "In our tests on 74 crystals, 83 quadrupole couplings of various elements lay typically 10% from the measured ones, and within 25% four times in five, though small ones can be far off."}, "notes": ["The gradients are for atoms at rest. Vzz is the tensor's principal value of largest size. A coupling is the size of eQVzz/h, for the isotope's tabulated quadrupole moment Q (Stone, IAEA, INDC(NDS)-0833, 2021). A site's number counts its element's sites in the structure's order.", "Spin–orbit coupling is left out, which can move the gradients at and beside Yb. In our tests it moved some heavy elements' by next to nothing, and Bi's in Bi₂Se₃ by over half.", "The remaining notes are on the crystal's structure and ground state.", "r²SCAN binds trivalent Yb too weakly, by about 0.6 eV for each Yb atom beyond its usual error, and divalent YbCl₂ by 0.4, in our tests against measurement. It also puts Yb's filled 4f levels too high, which narrows the gap of a compound of divalent Yb or closes it."], "caution": "Some of these results are doubtful; see the notes after them.", "values": {"sites": {"Yb1": {"Vzz_1e21_V_per_m2": null}, "Yb2": {"Vzz_1e21_V_per_m2": null}, "Rh1": {"Vzz_1e21_V_per_m2": -2.47, "asymmetry": 0.62}, "Rh2": {"Vzz_1e21_V_per_m2": -2.58, "asymmetry": 0.3}, "Ga1": {"Vzz_1e21_V_per_m2": -3.21, "asymmetry": 0.27, "Vzz_axis": "along a", "isotope": "69Ga", "quadrupole_coupling_size_MHz": 13.3, "highest_NQR_line_MHz": 6.72}, "Ga2": {"Vzz_1e21_V_per_m2": -7.18, "asymmetry": 0.34, "Vzz_axis": "towards a neighbouring Rh", "isotope": "69Ga", "quadrupole_coupling_size_MHz": 29.7, "highest_NQR_line_MHz": 15.1}}}, "structure": {"cell": {"a": 4.157, "b": 9.621, "c": 12.444}, "sites": [["Yb", "2a", 0, 0, 0], ["Yb", "4i", 0, 0, 0.3263], ["Rh", "2d", 0.5, 0, 0.5], ["Rh", "4h", 0, 0.2254, 0.5], ["Ga", "8l", 0, 0.2851, 0.1208], ["Ga", "8l", 0, 0.3656, 0.3289]], "relaxed_in": "r²SCAN", "starting_structure": "a calculated one from the Materials Project"}, "ground_state": {"method": "r²SCAN", "program": "dft", "energy_above_hull_meV_per_atom": 42, "magnetic_order": "none", "kind_of_order_is_decided_in_this_method": false}, "notes_on_the_results": {"notes": ["In 10²¹ V/m², Vzz comes out as −6.3 (asymmetry 0.58) at Yb1 and +7.01 (asymmetry 0.74) at Yb2. That isn't given as a value, since the f shell may be partly filled, and this calculation can't be relied on for which of its orbitals are filled.", "By Löwdin's projections, Ga1's p orbital along the axis of Vzz holds 0.75 electrons, and the two across it 0.72 each on average; Ga2's p orbital along the axis of Vzz holds 0.78 electrons, and the two across it 0.67 each on average. These counts move charge from anions to cations, so they compare only between sites with like neighbours, and to about 0.03 electron. In our tests an imbalance of under 0.2 electron followed the gradient poorly.", "At Rh1 and Rh2, a coarser mesh of k-points may change the gradient by up to a quarter, or by 0.04 × 10²¹ V/m² where it is small.", "The remaining notes are on the crystal's structure and ground state.", "The magnetic order is undecided, since the lowest states are too close to rank with confidence.", "Spin–orbit coupling takes the ground state's density of states at the Fermi level from 0.71 to 1.43 per eV per atom. So large a change may come from a sharp peak, and is then unreliable."]}, "run_times": {"this_property": ["r²SCAN single point with electric field gradients, 2 runs (14 atoms): 34 s (375 k-points) and 42 s (768 k-points) on 16 vCPUs (AMD EPYC).", "r²SCAN single point (14 atoms, 400 k-points): 36 s on 16 vCPUs (AMD EPYC).", "Together these used 30 vCPU-minutes."]}}